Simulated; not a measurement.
{"material": "amorphous SiO₂/largely crystalline HfO₂ with an oxide layer of U", "family": "dipole layers between amorphous silica and largely crystalline hafnia", "design": {"dopant": "U", "codopant": null, "share": 50}, "added_cations_1e14_per_cm2": {"U": 7.26}, "method": "Learned potentials made this structure. NEP89 quenched the two films, and PET-MAD relaxed them, and then, with every mass set to 25 u, melted the middle of the stack at 5000 K, held it at 3200 K for 4.5 ps, cooled it to 1400 K in 9 ps and then to 100 K, and relaxed it. r²SCAN at 500 eV (PAW, Γ point, dipole correction) then relaxed it for up to 12 steps, towards 0.12 eV/Å. Atoms tagged 0 stayed where the potentials put them, and those tagged 2 moved as one body. The undoped stacks' and crystalline oxides' values were calculated beforehand in the DFT code, with the same PAW files. A threshold shift is the vacuum step of a blank, which is the same stack with a layer of HfO₂, less this stack's.", "check_against_measurements": "This method missed its check: for six elements, differences between mean shifts were 0.32 V off, where 0.25 was allowed and predicting no change gives 0.44. That supports a large change's direction, and not its size. The other quantities are unchecked. No measured shift was compared for U.", "limits": "There is no silicon channel, gate metal or fixed charge, and the layer was put at the interface by hand. The potentials have no explicit long-range electrostatics. PET-MAD's energies favour large dipoles more than r²SCAN's do, so it probably exaggerates differences between layers. The slab's free faces can set its gap. The melt's height is fixed by an assumed volume for each oxide, which the added thickness mostly repeats.", "note": "This is one small glass. Its step scatters from glass to glass by 0.6 to 1.2 V, depending on the layer, so only the mean of many is a prediction. A state's shares are as the DFT code divides it among the atoms, and another division would give other shares.", "zero_of_the_shifts": "The blank only adds HfO₂ to HfO₂, which should shift nothing, yet its vacuum step lies 0.26 ± 0.05 V from that of the stack with no layer, for an unknown cause. So the zero of these shifts is unsure by about that much, and those from the blank were mostly more negative than the measured ones.", "threshold_shift_of_all_cells_V": {"mean": -0.264, "standard_error": 0.067, "cells": 119, "mean_from_the_stack_with_no_layer": -0.005}, "r2SCAN": {"vacuum_step_hafnia_less_silica_eV": -0.461, "slab_gap_eV": 0.684, "highest_filled_state_shares": {"O": 0.95, "Si": 0.0, "Hf": 0.04, "U": 0.01}, "lowest_empty_state_shares": {"O": 0.11, "Si": 0.0, "Hf": 0.0, "U": 0.88}, "threshold_shift_V": -0.273, "largest_force_left_eV_per_angstrom": 0.111, "dopants": {"U": {"effective_coordination_number": 4.72, "oxygen_bond_angstrom": 2.029, "share_of_its_oxygens_on_Si": 0.29, "share_of_its_oxygens_on_Hf": 0.46}}, "Si_O_Si_bridges": 38, "oxygens_on_one_Si": 20, "O_O_bonds": 0}, "structure_from_the_learned_potentials": {"cell_angstrom": [10.5, 10.5, 31.0], "elements": "O O Si O O O O O O O Si O O O Si Si O O Si Si O O Si Si O O Si O Si Si O Si Si Si Si Si O Si Si O Si O Si O O O O O Si O O O O O O Si O O O O O O O Si O O Si O O O O O O Hf Hf Hf O O O Hf O O O O O Hf O O O Hf Hf Hf O O O Hf O O O O O Hf O O O O O O O Hf O O O O Hf O Hf O O Hf Hf O O O Hf O O O O O Hf O Hf Hf Hf Hf O Hf O O O Hf O Hf U U U O O U O O O U O O O O O O O O O O O U U O O O O O O O U O", "tags": "10100010110100101111011010000011100011111111101011110000100000100001011122112221211122111112122221211212212122121111121221112222222111121112222111111111111111111111111111111111", "positions_angstrom": [[8.897, 8.936, 10.306], [10.096, 2.97, 6.339], [10.193, 9.619, 11.113], [10.276, 7.886, 8.462], [8.275, 9.634, 7.819], [0.673, 5.413, 7.581], [8.181, 4.761, 10.663], [6.567, 9.819, 5.674], [1.062, 6.268, 10.025], [3.134, 7.903, 17.045], [7.968, 6.648, 6.688], [5.203, 8.043, 12.13], [10.433, 0.871, 7.884], [6.603, 4.826, 8.68], [4.957, 1.51, 15.302], [10.237, 1.318, 6.329], [2.07, 4.547, 14.844], [1.454, 4.747, 12.256], [0.07, 4.035, 12.72], [2.098, 5.406, 10.926], [8.426, 7.992, 5.832], [3.48, 2.42, 11.456], [0.967, 4.66, 18.145], [3.906, 7.888, 8.238], [3.267, 6.374, 11.438], [9.047, 0.356, 5.705], [1.273, 0.52, 8.715], [5.052, 3.951, 6.858], [8.095, 9.594, 6.206], [8.754, 8.41, 8.771], [0.107, 6.982, 14.992], [4.613, 7.118, 10.988], [3.115, 2.737, 9.924], [2.573, 0.771, 6.175], [4.541, 2.48, 7.309], [5.128, 10.182, 6.339], [3.367, 10.436, 12.199], [6.67, 7.959, 17.569], [6.958, 2.006, 11.308], [4.112, 0.327, 16.068], [6.598, 4.742, 10.299], [9.141, 1.039, 16.164], [3.375, 1.465, 12.73], [2.708, 4.295, 9.903], [0.306, 8.666, 12.288], [2.347, 10.496, 7.61], [10.436, 2.911, 13.954], [4.578, 6.407, 8.089], [9.053, 3.458, 10.218], [4.263, 2.953, 15.816], [5.751, 6.01, 10.746], [10.162, 3.264, 11.362], [7.896, 7.128, 8.257], [5.435, 1.147, 7.021], [3.135, 2.264, 6.513], [9.962, 4.317, 7.301], [6.06, 3.343, 10.968], [4.354, 2.448, 8.916], [2.32, 7.533, 7.999], [6.473, 6.124, 6.331], [8.878, 5.3, 6.578], [1.109, 0.936, 5.494], [4.252, 8.2, 9.787], [0.96, 6.769, 8.475], [9.624, 3.639, 8.748], [4.681, 8.892, 7.224], [5.628, 5.337, 7.482], [1.87, 1.849, 9.412], [3.78, 10.468, 5.415], [8.147, 2.115, 10.203], [6.492, 7.026, 18.87], [0.803, 10.058, 9.958], [5.714, 5.782, 23.574], [6.969, 2.28, 25.156], [7.588, 2.047, 17.188], [7.419, 5.191, 18.909], [8.437, 5.784, 23.761], [5.715, 2.28, 23.573], [5.677, 0.531, 25.53], [4.512, 3.656, 18.231], [5.675, 7.537, 25.53], [5.937, 4.667, 17.192], [9.641, 0.42, 11.966], [8.855, 5.755, 20.054], [0.422, 4.032, 25.522], [9.554, 7.532, 24.049], [10.352, 9.025, 19.338], [9.872, 7.43, 21.925], [4.652, 7.61, 21.889], [5.24, 9.928, 12.485], [4.541, 0.205, 18.193], [6.971, 9.279, 25.156], [7.862, 3.738, 15.626], [3.19, 2.283, 23.77], [5.718, 9.277, 23.572], [9.552, 4.032, 24.048], [0.423, 0.532, 25.523], [2.395, 3.798, 17.809], [8.439, 9.281, 23.762], [1.864, 5.432, 21.165], [7.592, 6.136, 14.622], [4.301, 7.535, 24.06], [4.309, 4.124, 21.904], [8.119, 7.53, 25.578], [2.864, 4.032, 25.582], [7.178, 2.089, 21.067], [5.676, 4.034, 25.531], [9.593, 5.142, 13.36], [8.116, 4.032, 25.574], [1.714, 9.281, 25.155], [9.547, 3.815, 21.855], [0.422, 7.532, 25.523], [6.198, 0.596, 11.22], [9.492, 0.621, 21.723], [9.376, 10.006, 17.683], [5.811, 4.059, 19.76], [9.013, 2.317, 20.546], [0.465, 5.776, 23.566], [8.248, 3.249, 18.74], [1.715, 5.78, 25.154], [6.971, 5.782, 25.155], [7.567, 9.056, 20.954], [4.753, 0.593, 21.937], [5.728, 4.448, 13.444], [9.552, 0.533, 24.05], [3.187, 9.285, 23.77], [2.863, 0.533, 25.585], [3.188, 5.784, 23.768], [0.462, 2.28, 23.568], [8.118, 0.531, 25.577], [4.303, 0.533, 24.061], [2.52, 10.306, 18.598], [9.456, 9.216, 21.151], [1.6, 8.202, 18.389], [5.702, 9.32, 21.456], [4.304, 4.035, 24.058], [10.232, 1.219, 19.028], [5.296, 2.463, 21.321], [0.591, 0.217, 14.324], [0.464, 9.277, 23.568], [8.435, 2.281, 23.761], [1.716, 2.282, 25.154], [2.862, 7.532, 25.583], [10.361, 5.534, 21.288], [5.8, 4.996, 15.148], [0.497, 8.79, 14.474], [9.124, 1.036, 13.912], [8.523, 5.739, 17.217], [0.518, 9.093, 16.724], [3.681, 6.076, 20.82], [7.858, 0.534, 18.419], [5.639, 9.227, 17.35], [4.794, 1.379, 13.634], [9.183, 5.313, 15.417], [0.184, 4.206, 16.761], [5.586, 9.264, 14.372], [7.645, 2.039, 12.826], [5.634, 1.913, 17.898], [6.542, 1.448, 15.489], [3.79, 5.45, 18.991], [1.516, 1.567, 16.813], [2.343, 1.98, 13.803], [6.038, 7.132, 16.298], [2.706, 7.693, 19.993], [8.868, 9.621, 14.225], [4.334, 8.347, 15.571], [1.672, 1.703, 19.229], [2.594, 8.678, 14.478], [1.579, 1.663, 21.029], [1.002, 6.259, 18.295], [4.261, 6.301, 14.848], [3.832, 2.101, 19.554], [4.99, 9.697, 19.736], [0.471, 3.864, 19.482], [1.813, 2.962, 15.597], [8.168, 8.511, 17.322]]}, "structure_after_r2SCAN": {"cell_angstrom": [10.5, 10.5, 31.0], "elements": "O O Si O O O O O O O Si O O O Si Si O O Si Si O O Si Si O O Si O Si Si O Si Si Si Si Si O Si Si O Si O Si O O O O O Si O O O O O O Si O O O O O O O Si O O Si O O O O O O Hf Hf Hf O O O Hf O O O O O Hf O O O Hf Hf Hf O O O Hf O O O O O Hf O O O O O O O Hf O O O O Hf O Hf O O Hf Hf O O O Hf O O O O O Hf O Hf Hf Hf Hf O Hf O O O Hf O Hf U U U O O U O O O U O O O O O O O O O O O U U O O O O O O O U O", "tags": "10100010110100101111011010000011100011111111101011110000100000100001011122112221211122111112122221211212212122121111121221112222222111121112222111111111111111111111111111111111", "positions_angstrom": [[8.877, 8.957, 10.307], [10.096, 2.97, 6.339], [10.117, 9.724, 11.112], [10.276, 7.886, 8.462], [8.275, 9.634, 7.819], [0.673, 5.413, 7.581], [8.216, 4.877, 10.63], [6.567, 9.819, 5.674], [1.071, 6.33, 10.034], [3.252, 8.508, 17.232], [7.968, 6.648, 6.688], [5.086, 8.173, 12.159], [10.433, 0.871, 7.884], [6.603, 4.826, 8.68], [5.017, 1.874, 15.142], [10.237, 1.318, 6.329], [2.236, 5.002, 14.591], [1.51, 4.753, 12.123], [0.07, 4.25, 12.636], [2.158, 5.434, 10.82], [8.426, 7.992, 5.832], [3.446, 2.636, 11.396], [1.052, 5.229, 17.948], [3.906, 7.888, 8.238], [3.372, 6.332, 11.34], [9.047, 0.356, 5.705], [1.273, 0.52, 8.715], [5.052, 3.951, 6.858], [8.095, 9.594, 6.206], [8.754, 8.41, 8.771], [0.09, 7.288, 15.01], [4.654, 7.213, 10.974], [3.083, 2.805, 9.844], [2.573, 0.771, 6.175], [4.541, 2.48, 7.309], [5.128, 10.182, 6.339], [3.241, 10.677, 12.179], [6.782, 8.506, 17.414], [6.88, 2.18, 11.289], [4.12, 0.788, 16.003], [6.63, 4.895, 10.293], [9.186, 1.562, 16.017], [3.338, 1.712, 12.682], [2.677, 4.358, 9.716], [0.268, 8.855, 12.336], [2.347, 10.496, 7.61], [10.437, 3.303, 13.999], [4.578, 6.407, 8.089], [9.028, 3.531, 10.21], [4.379, 3.377, 15.484], [5.909, 6.255, 10.696], [10.086, 3.315, 11.407], [7.896, 7.128, 8.257], [5.435, 1.147, 7.021], [3.135, 2.264, 6.513], [9.962, 4.317, 7.301], [6.025, 3.551, 11.016], [4.354, 2.448, 8.916], [2.32, 7.533, 7.999], [6.473, 6.124, 6.331], [8.878, 5.3, 6.578], [1.109, 0.936, 5.494], [4.255, 8.273, 9.77], [0.96, 6.769, 8.475], [9.624, 3.639, 8.748], [4.681, 8.892, 7.224], [5.628, 5.337, 7.482], [1.858, 1.865, 9.397], [3.78, 10.468, 5.415], [8.055, 2.241, 10.174], [6.661, 7.551, 18.695], [0.759, 10.113, 9.981], [5.818, 6.509, 23.461], [7.072, 3.007, 25.042], [7.548, 2.548, 17.086], [7.546, 5.731, 18.737], [8.541, 6.511, 23.647], [5.818, 3.008, 23.46], [5.78, 1.258, 25.417], [4.576, 4.301, 18.359], [5.779, 8.264, 25.416], [5.893, 5.199, 17.113], [9.48, 0.523, 11.938], [9.012, 6.349, 19.817], [0.526, 4.76, 25.408], [9.657, 8.26, 23.935], [10.343, 9.6, 19.244], [9.863, 8.142, 21.817], [4.652, 8.261, 21.76], [5.095, 10.085, 12.385], [4.562, 0.74, 18.109], [7.074, 10.006, 25.042], [7.733, 4.153, 15.464], [3.293, 3.01, 23.656], [5.821, 10.005, 23.458], [9.655, 4.76, 23.934], [0.526, 1.259, 25.409], [2.541, 4.479, 17.641], [8.542, 10.009, 23.648], [1.811, 5.671, 21.098], [7.612, 6.474, 14.44], [4.405, 8.262, 23.946], [4.397, 4.819, 21.792], [8.222, 8.258, 25.465], [2.967, 4.76, 25.468], [7.376, 2.726, 20.972], [5.779, 4.762, 25.417], [9.674, 5.492, 13.133], [8.22, 4.76, 25.46], [1.817, 10.008, 25.042], [9.612, 4.553, 21.729], [0.525, 8.259, 25.409], [6.127, 0.769, 11.203], [9.579, 1.315, 21.642], [9.423, 10.551, 17.568], [5.994, 4.599, 19.714], [9.225, 2.989, 20.445], [0.568, 6.504, 23.452], [8.32, 3.765, 18.571], [1.819, 6.507, 25.041], [7.074, 6.51, 25.042], [7.593, 9.783, 20.815], [4.892, 1.292, 21.779], [5.575, 5.046, 13.351], [9.656, 1.26, 23.936], [3.29, 10.012, 23.656], [2.966, 1.26, 25.471], [3.291, 6.511, 23.655], [0.565, 3.008, 23.454], [8.222, 1.258, 25.464], [4.406, 1.26, 23.947], [2.503, 10.861, 18.562], [9.474, 9.93, 21.058], [1.603, 8.761, 18.414], [5.731, 9.976, 21.339], [4.407, 4.762, 23.945], [10.256, 1.719, 18.916], [5.538, 3.135, 21.318], [0.55, 0.602, 14.144], [0.567, 10.005, 23.454], [8.538, 3.009, 23.648], [1.819, 3.009, 25.04], [2.965, 8.26, 25.469], [10.38, 6.285, 21.189], [5.775, 5.464, 15.072], [0.496, 9.123, 14.466], [9.115, 1.34, 13.862], [8.573, 6.169, 16.979], [0.57, 9.557, 16.628], [3.487, 6.662, 21.045], [7.841, 1.004, 18.233], [5.718, 9.756, 17.258], [4.792, 1.632, 13.501], [9.204, 5.63, 15.197], [0.331, 4.758, 16.533], [5.512, 9.653, 14.281], [7.62, 2.272, 12.786], [5.612, 2.486, 17.791], [6.591, 1.743, 15.387], [3.896, 6.059, 19.222], [1.637, 2.139, 16.757], [2.345, 2.283, 13.768], [6.13, 7.66, 16.15], [2.311, 8.161, 20.234], [8.95, 9.891, 14.331], [4.333, 8.789, 15.608], [1.695, 2.299, 19.053], [2.556, 9.06, 14.504], [1.395, 2.433, 20.836], [1.065, 6.813, 18.171], [4.178, 6.802, 14.967], [3.811, 2.669, 19.448], [4.915, 10.162, 19.633], [0.498, 4.33, 19.187], [1.986, 3.484, 15.458], [8.272, 9.038, 17.143]]}, "run_times": ["melt and quench of 2 cells with the learned potential PET-MAD, 64 runs (176 atoms): 2,322 to 5,152 s each on 4 vCPUs (AMD EPYC, Intel Xeon).", "r²SCAN relaxation, 127 runs (176 atoms): 468 to 9,899 s each on 16 vCPUs (AMD EPYC, Intel Xeon).", "HSE06 single point, 4 runs (176 atoms): 691 to 1,403 s each on 16 vCPUs (AMD EPYC, Intel Xeon)."]}